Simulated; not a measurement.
{"formula": "Sc5Co4In", "space_group": "P4/mmm", "property": "plasma frequency and Fermi velocity", "method": {"name": "r²SCAN", "program": "The DFT code and BoltzTraP2 26.3.1", "known_error": "In our tests on 28 metals, its plasma frequencies missed the measured ones by 13% in the median and were mostly too high, most of all in the magnets Fe and FeSn, at 1.7 and 2.6 times the measured."}, "notes": ["BoltzTraP2 interpolated the bands from 144 irreducible k-points. The sums over the Fermi surface are at 300 K, without spin–orbit coupling. The plasma frequency is Drude's, unscreened. All electrons are taken to have one mean free path λ, which isn't calculated. Correlations that make electrons heavier are left out.", "These are the figures of the magnetic order that is given, and can change much with that order.", "The remaining notes are on the crystal's structure and ground state.", "r²SCAN puts the magnetic metals Cr, Fe and Co too low in energy beside many of their compounds, so one that has been made can seem unstable, most of all where that element is among its competing phases.", "r²SCAN can give a metal moments that are too large, or that the real one lacks, and can choose the wrong order."], "caution": "The crystal's structure or ground state is in some doubt; see the notes after the results.", "structure": {"cell": {"a": 3.186, "c": 16.73}, "sites": [["Sc", "1a", 0, 0, 0], ["Sc", "2g", 0, 0, 0.186], ["Sc", "2g", 0, 0, 0.3705], ["Co", "2h", 0.5, 0.5, 0.0939], ["Co", "2h", 0.5, 0.5, 0.2844], ["In", "1d", 0.5, 0.5, 0.5]], "relaxed_in": "r²SCAN", "starting_structure": "a calculated one from the Alexandria database"}, "values": {"plasma_frequency_eV": 3.75, "rms_fermi_velocity_1e5_m_per_s": 5.2, "resistivity_times_mean_free_path_1e-16_ohm_m2": 20.3, "lowest_plasma_frequency_eV": 3.1, "highest_plasma_frequency_eV": 4.04, "resistivity_times_mean_free_path_along_best_axis_1e-16_ohm_m2": 16.6, "resistivity_times_mean_free_path_along_worst_axis_1e-16_ohm_m2": 37.0, "spin_polarisation_of_current_percent": 72}, "ground_state": {"method": "r²SCAN", "program": "dft", "energy_above_hull_meV_per_atom": 4, "magnetic_order": "ferromagnetic", "kind_of_order_is_decided_in_this_method": false}, "notes_on_the_results": {"notes": ["The plasma frequency is 4.04 eV in the ab plane and 3.10 along c, with a root mean square of 3.75.", "The resistivity times λ is 16.6 × 10⁻¹⁶ Ω m² in the ab plane and 37.0 along c, with a harmonic mean of 20.3.", "The mean plasma frequency is 3.48 eV for the majority spin and 1.41 eV for the minority spin, which add in squares. In these sums the two spins have 0.20 and 0.14 states per eV and atom, with root-mean-square velocities of 6.26 and 3.06 × 10⁵ m/s. With one relaxation time, the current's spin polarisation is 72%, in favour of the majority spin.", "The remaining notes are on the crystal's structure and ground state.", "The magnetic order is undecided, since the lowest states are too close to rank with confidence."]}, "run_times": {"this_property": ["r²SCAN single point with band energies, 3 runs (10 atoms, 484 k-points, spin-polarised): from 16 s (bands at 57 k-points) to 29 s (bands at 320 k-points) on 16 vCPUs (AMD EPYC), summing to 63 s.", "BoltzTraP2, band interpolation and Boltzmann transport, 2 runs (10 atoms): 16 s (13 bands, 144 irreducible k-points) and 17 s (14 bands, 57 irreducible k-points) on 4 vCPUs (AMD EPYC).", "Together these used 19 vCPU-minutes."]}}